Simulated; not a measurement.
{"step": "AlH(iPr-amd)* → Al(iPr-amd)* + H*", "abbreviations": {"iPr-amd": "N,N'-diisopropylacetamidinate, C8H17N2"}, "face": "Ni₂Al₃(10-11)", "about": "Part of a network of reactions for the thermal atomic layer deposition of Ni2Al3 on itself. The slab was cut from the crystal at rev-vdW-DF2's lattice (a = 4.023, c = 4.895 Å), and is 8.5 Å thick, with its lowest 56% of atoms held and Al outermost. In rev-vdW-DF2 it had the lowest surface energy of 27 endings of 9 low-index faces that aren't polar, each in its smallest cell, at chemical potentials midway between those of the film's equilibria with its two neighbouring solids. In rev-vdW-DF2's tests of this slab with Cl, CO and an adatom, a finer k-mesh than the energies' moved an energy of adsorption by up to 0.01 eV (0.9%), a wider cell (where the site was the same) by 0.01 eV (0.9%), and more held layers by 0.04 eV (2.9%), where the percentages are of those energies' mean size.", "method": "Plane-wave PAW DFT in our DFT code. rev-vdW-DF2 made the structures and vibrations, from starts that learned potentials proposed, and r²SCAN+rVV10, optB88-vdW and RPBE are single points on those structures. optB88-vdW is close kin to rev-vdW-DF2, so their agreement shows little, and RPBE has no dispersion, so it binds large fragments too weakly. A star marks what is adsorbed. Each fragment is alone in its cell on a clean face, where a film that grows is crowded and rough. Energies are electronic, with no zero-point energy unless they say so. The slab is Al96Ni48, with its lowest 80 atoms held, in a cell of 1.93 nm² by 27.5 Å, with a dipole correction. Its k-mesh is 2×2 shifted for structures and 3×3 for energies, which are extrapolated from a Gaussian smearing of 0.2 eV. Each energy had a search for lower electronic states. rev-vdW-DF2's also tested for a magnet, and the other methods have spin only where it found one. Wavenumbers are with the slab held still, so by the reduced mass the stretch of a bond to one of its atoms is too low, by up to about half where that atom is much the lighter. Reactants and products are each at their lowest found, and apart, from runs that aren't among those timed here. Atoms count as bonded within 1.22 times the sum of their covalent radii plus 0.1 Å, and hollows of different stacking aren't told apart.", "search": "The learned potential PET-MAD began 18 scans and 40 guesses with the bonds half made, and refined the lowest, which it also tried at 24 other places. Another learned potential climbed from 32 copies of the lowest tops. DFT tried 4 of the lowest paths, and a lower one may exist. Moves between sites and conformers are taken to be faster than the step. One calculator jumped between all these structures, which is the likely cause of any warning on its trajectory's energy.", "known_errors": ["Against 15 barriers of small molecules on Ru, Rh, Ir and NiAl, derived from measurements (three are those of functionals that match molecular beams, one of them RPBE), the mean absolute error was 0.41 eV (46% of the mean size) in rev-vdW-DF2, 0.50 (55%) in r²SCAN+rVV10, 0.35 (39%) in optB88-vdW and 0.16 (18%) in RPBE. On average rev-vdW-DF2 put the 7 from the gas 0.56 eV (77%) too low, the 5 splittings on the surface 0.29 eV (31%) too low and the 3 recombinations 0.28 eV (22%) too high. In rev-vdW-DF2, 29 differences between them of over 0.2 eV (0.87 on average) were 58% off, and 86% had the right sign. So rev-vdW-DF2 missed our pass mark (0.2 eV and 25%, with differences under 50% off and 85% right in sign). RPBE met it. Trends between faces are barely tested. No measured case had a halogen, a precursor or a large ligand, or was on Mo or a silicide.", "In all 26 whole reactions that were checked against tabulated enthalpies (of metal halides, carbonyls and RuO₄), all four methods put the way from the gaseous precursor to the film too far uphill, by a mean 1.6 to 1.9 eV a molecule (47% to 57% of the mean size). Their spread doesn't show this error, and how it's shared among the steps is unknown.", "A random 162 steps were searched again on PET-MAD alone, about three times as hard and from another seed. In rev-vdW-DF2 its top was over 0.1 eV lower (about 14% of a typical barrier) in 24, and that much higher in 11. Only 10 of the lower ones were converged saddles that lead to the products, and those were at most 0.5 eV lower.", "As a test of the program alone, VASP made r²SCAN+rVV10 single points on the same structures for 1099 steps of smaller fragments without spin. Its barriers differed from our DFT code's by a mean 0.004 eV (0.6% of their mean size), and by at most 0.03."], "outcome": "The top is a saddle that was converged on DFT's forces, with a negative curvature along its mode. DFT relaxations from its two sides gave the structures before and after it. Those could stop at 0.05 eV/Å, so either may be a shelf and no true minimum.", "top_above_the_reactants_eV": {"rev-vdW-DF2": 0.82, "r²SCAN+rVV10": 0.89, "optB88-vdW": 0.86, "RPBE": -0.11, "range": "1.00 eV, 149% of their mean size (0.07 eV without RPBE)"}, "reaction_energy_eV": {"rev-vdW-DF2": 0.33, "r²SCAN+rVV10": 0.4, "optB88-vdW": 0.34, "RPBE": 0.3, "range": "0.10 eV, 29% of their mean size (0.07 eV without RPBE)", "signs": "agree"}, "rates": {"about": "By transition-state theory, at kT/h over the highest in free energy of the top and the two sides, with no tunnelling, diffusion or count of equivalent paths. Where two fragments meet, a constant is per site, and is to be multiplied by both coverages. The adsorbate's atoms vibrate harmonically on a rigid slab, with imaginary modes and those under 50 cm⁻¹ raised to that, which understates the entropy of what is loosely bound.", "°C": [200, 300, 400], "forward": {"rev-vdW-DF2_zero_point_change_to_the_top_eV": -0.03, "rev-vdW-DF2_prefactor_over_the_top_at_300_°C_per_s": "5.2e+15", "log10_rate_constant_per_s": {"rev-vdW-DF2": [7.1, 8.7, 9.9], "r²SCAN+rVV10": [6.4, 8.1, 9.4], "optB88-vdW": [6.7, 8.4, 9.6], "RPBE": [10.5, 11.1, 11.6], "range": [4.1, 3.0, 2.2], "range_without_RPBE": [0.7, 0.6, 0.5]}}, "backward": {"rev-vdW-DF2_zero_point_change_to_the_top_eV": 0.01, "rev-vdW-DF2_prefactor_over_the_top_at_300_°C_per_s": "2.3e+15", "log10_rate_constant_per_s": {"rev-vdW-DF2": [10.0, 11.0, 11.7], "r²SCAN+rVV10": [10.0, 11.0, 11.8], "optB88-vdW": [9.7, 10.7, 11.5], "RPBE": [13.0, 13.1, 13.1], "range": [3.3, 2.4, 1.6], "range_without_RPBE": [0.3, 0.3, 0.3]}}}, "in_rev-vdW-DF2": {"apart": {"AlH(iPr-amd)*": "Al to 3 Al; C to 1 Al; N to 1 Al (×2)", "Al(iPr-amd)*": "Al to 3 Al; C to 1 Al; N to 1 Al (×2)", "H*": "H to 1 Al"}, "along_the_path": {"before": {"eV_against_the_top_on_the_structures_mesh": -0.19, "parting_Al1–H29_Å": 1.83, "bonded": "Al to 4 Al; H to 1 Al"}, "top": {"eV_against_the_top_on_the_structures_mesh": 0.0, "parting_Al1–H29_Å": 3.05, "bonded": "Al to 4 Al; H to 1 Al"}, "after": {"eV_against_the_top_on_the_structures_mesh": -0.16, "parting_Al1–H29_Å": 3.44, "bonded": "Al to 4 Al; H to 2 Al"}}, "at_the_top": {"bonds_to_the_slab_Å": {"Al1–Al(s)": [2.56, 2.71, 2.84, 2.88], "H29–Al(s)": [1.68]}, "own_bonds_Å": {"Al1–C6": 2.38, "C2–C6": 1.5, "Al1–N7": 1.94, "C6–N7": 1.34, "N7–C8": 1.46, "C8–C10": 1.53, "C8–C14": 1.53, "Al1–N18": 1.95, "C6–N18": 1.34, "N18–C19": 1.45, "C19–C21": 1.53, "C19–C25": 1.53}, "bader_charge_e": "not given, as its basins were doubtful", "work_function_eV": {"clean": 3.88, "with_it": 3.33}, "largest_move_of_a_slab_atom_Å": 0.42, "wavenumbers_cm-1": "268i 16 23 47 49 63 66 77 91 93 112 155 169 197 206 221 230 234 254 268 292 372 397 410 434 456 494 530 542 567 667 785 816 861 896 899 913 919 923 1001 1008 1069 1108 1115 1122 1146 1158 1236 1293 1308 1323 1340 1340 1343 1349 1361 1364 1407 1421 1424 1425 1431 1437 1438 1443 1447 1452 1463 1493 1497 2849 2895 2916 2923 2931 2938 2954 2984 2992 2995 3005 3008 3009 3010 3014 3016 3082", "structure_Å": "Al1 0.00 0.00 2.01; C2 -0.85 0.97 5.66; H3 -0.66 0.15 6.36; H4 -1.93 1.18 5.70; H5 -0.32 1.86 6.01; C6 -0.46 0.59 4.27; N7 0.16 1.38 3.37; C8 0.66 2.73 3.53; H9 1.04 2.99 2.52; C10 -0.43 3.76 3.85; H11 -1.28 3.65 3.15; H12 -0.82 3.67 4.87; H13 -0.03 4.78 3.74; C14 1.87 2.82 4.46; H15 2.32 3.83 4.41; H16 2.63 2.09 4.16; H17 1.61 2.63 5.51; N18 -0.70 -0.61 3.72; C19 -1.52 -1.65 4.33; H20 -1.47 -1.55 5.43; C21 -0.95 -3.02 3.96; H22 -0.96 -3.15 2.86; H23 0.09 -3.13 4.30; H24 -1.55 -3.83 4.40; C25 -2.98 -1.51 3.89; H26 -3.61 -2.29 4.37; H27 -3.38 -0.52 4.16; H28 -3.06 -1.63 2.80; H29 -2.73 1.32 1.68; Al(s) -1.16 -1.32 -0.04; Al(s) 0.93 1.76 -0.06; Al(s) -1.83 1.31 0.27; Al(s) 1.62 -0.90 0.24"}}, "notes": ["Whatever has over nine atoms other than H is in a wider cell than the rest. Each energy is taken against its own cell's clean slab.", "In RPBE the top lies below the reactants or the products, so the barrier is only the rise to the higher of those."], "run_times": ["a search for a fragment's poses with the learned potential PET-MAD (173 atoms): 1,651 s on 16 vCPUs (AMD EPYC).", "a search for a step's saddles with the learned potential PET-MAD (173 atoms): 4,263 s on 16 vCPUs (AMD EPYC).", "rev-vdW-DF2 search for a saddle and its ends in our DFT code, with the learned potential PET-MAD choosing the steps, 2 runs (173 atoms): 885 to 2,486 s each on 16 vCPUs (AMD EPYC).", "rev-vdW-DF2 relaxation of a slab in our DFT code (144 atoms): 128 s on 16 vCPUs (Intel Xeon).", "rev-vdW-DF2 single point on a slab in our DFT code, with a search for lower electronic states, 2 runs (144 atoms): 99 to 707 s each on 16 vCPUs (AMD EPYC, Intel Xeon).", "r²SCAN+rVV10 single point on a slab in our DFT code, with a search for lower electronic states, 2 runs (144 to 173 atoms): 380 to 383 s each on 16 vCPUs (AMD EPYC, Intel Xeon).", "optB88-vdW single point on a slab in our DFT code, with a search for lower electronic states, 2 runs (144 to 173 atoms): 95 to 102 s each on 16 vCPUs (AMD EPYC).", "RPBE single point on a slab in our DFT code, with a search for lower electronic states, 2 runs (144 to 173 atoms): 76 to 197 s each on 16 vCPUs (AMD EPYC, Intel Xeon).", "searches for saddles and their ends with a learned potential, and not DFT (173 atoms): 24 s on one shared H100.", "a run of our DFT code that needed more memory (173 atoms): 433 s on 16 vCPUs (Intel Xeon).", "rev-vdW-DF2 single point on a slab in our DFT code, with a search for lower electronic states (173 atoms): 521 s on 32 vCPUs (Intel Xeon).", "rev-vdW-DF2 force constants of an adsorbate by finite differences in our DFT code, 5 runs (173 atoms): 1,175 to 4,217 s each on 16 vCPUs (AMD EPYC, Intel Xeon)."]}